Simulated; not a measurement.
{"formula": "Ge2SiO6", "space_group": "C2/c", "property": "point defect", "of": {"defect": "interstitial Si"}, "method": {"name": "r²SCAN supercell at one k-point, searched from several starting structures in PBEsol, corrected for its size, and set against HSE06's band edges", "program": "VASP 6.6.1, with our DFT code for the band edges and the permittivity, and pydefect 0.10.1 for the correction"}, "notes": ["Charges from +4 to 0 were calculated, in a supercell of 72 atoms whose images lie 10.6 Å apart. There, at one mean-value k-point, away from Γ, VASP relaxed 19 defect structures with PBEsol, and then, with r²SCAN, the best at each charge that the defect held. A relaxation stops, often at its first step in the second functional, once it is predicted to gain under 4 meV more in the first or 8 meV in the second, and that gain is counted. One that runs out of steps may have up to 50 meV left. The size correction (after Kumagai and Oba) uses a static permittivity of 4.0 to 5.1 by axis.", "Each charge's spin was chosen at a k-point that splits degenerate levels, and in PBEsol unless another came close there, so a higher one may be the true one. Only its likeliest places were calculated, so a lower one may have been missed. Only the nearest neighbours are listed, so longer bonds may be left out.", "The remaining notes are on the crystal's structure and ground state.", "The crystal's structure is within 0.1 Å of space group Ibam.", "The gap in r²SCAN is typically 20 to 30% too narrow, by our tests."], "caution": "Some of these results are doubtful; see the notes after them.", "structure": {"cell": {"a": 10.689, "b": 11.198, "c": 5.162, "beta": 118.77}, "sites": [["Ge", "8f", 0.2495, 0.0839, 0.378], ["Si", "4e", 0, 0.2509, 0.25], ["O", "8f", 0.0983, 0.3329, 0.537], ["O", "8f", 0.0989, 0.169, 0.1604], ["O", "8f", 0.2485, 0.0496, 0.7076]], "relaxed_in": "r²SCAN", "starting_structure": "a calculated one from the Alexandria database"}, "values": {"stable_charges": null, "transition_levels": null, "formation_energy_with_fermi_level_at_valence_band_top_eV": null, "formation_energy_with_fermi_level_in_mid_gap_eV": null}, "ground_state": {"method": "r²SCAN", "program": "our DFT code", "energy_above_hull_meV_per_atom": 76, "magnetic_order": "none"}, "notes_on_the_results": {"notes": ["The band edges are HSE06's, by our DFT code, 5.9 eV apart. Aligned by the mean electrostatic potential, HSE06's valence-band top lies 0.87 eV below r²SCAN's, and its conduction-band bottom 0.36 eV above r²SCAN's, whose gap is 4.68 eV with the supercell's settings. Unless it is said below, a deep level stays put while those edges move, so its depth changes by that edge's shift.", "The defect's levels aren't settled, since at a charge of +4, +3 and +1 the whole cell rearranged. Started from the same rearrangement, the perfect supercell gains nothing that matters in PBEsol, so the rearrangement is the defect's own, and reaches too far for this cell.", "The study goes on without counting those runs of the defect, so none of the numbers below is settled. As the Fermi level rises through the gap, the defect's charge goes from +4 to +2, then +1, then 0. (+4/+2) lies 1.10 eV above the valence-band top and 4.80 eV below the conduction-band bottom. It takes more than one electron at once (negative U), and there the charge +3 lies 0.25 eV higher. (+2/+1) lies 3.23 eV above the valence-band top and 2.67 eV below the conduction-band bottom. (+1/0) lies 3.53 eV above the valence-band top and 2.38 eV below the conduction-band bottom.", "At a charge of +2, it has 3 O at 1.59 to 1.72 Å, and one Ge atom has moved 1.7 Å away from it. At a charge of +1, with one unpaired electron and 54% of the atoms' spin on one Si, it has 2 O at 1.60 to 1.84 Å, and one O atom has moved 1.5 Å towards it. At a charge of +4, it has 4 O at 1.65 to 1.72 Å. At a charge of 0, it has 1 O at 1.60 Å, and one O atom has moved 1.3 Å towards it.", "Formation energy, not settled: 5.32 eV with the Fermi level in mid-gap (−2.78 eV at the valence-band top and 6.17 eV at the conduction-band bottom), under the conditions of growth that favour the defect most, with a chemical potential, counted from the element at 0 K, of −3.61 eV for Si, in equilibrium with elemental Ge, solid GeO₂ from the Materials Project and solid SiO₂ from the Materials Project. Under the conditions that favour it least, it costs 3.25 eV more. Where the energy is below zero, the defect would form until it had moved the Fermi level. These energies put the crystal 76 meV per atom above its competing phases of other formulas, so it is taken as level with them, which narrows the chemical potentials' range or fixes them.", "At a charge of +1 the defect can capture a hole from the valence-band top, which frees 3.23 eV. Its luminescence isn't settled, since its levels aren't, so these numbers are only for information. The atoms then rearrange, by 42.3 amu^½ Å in mass-weighted distance, and give 2.47 eV to phonons, so the emission peaks at 0.76 eV. Of that relaxation, 0.70 eV is the correction for the cell's size, mostly for the ions' polarisation beyond it. The motion and its forces are only those within the cell. An atom moves by 1.5 Å or more, so that distance is too long if a like site lies nearer. By the forces that set off that motion, the phonons' mean energy is 52 meV, and so the Huang–Rhys factor is 48. That makes the band 0.84 eV wide at half its height in the cold, and 0.96 eV at 300 K. The two states' parabolas cross 0.06 eV up, which is the classical barrier to capture without light. Any error in HSE06's gap passes into these energies.", "At a charge of +4, +3, +2, +1 and 0 at least one starting structure didn't settle, or rearranged the whole cell, and is left out. No run was made at a negative charge, since the search stops where PBEsol shows no level of the defect's own for more electrons, so such a state isn't ruled out.", "These further numbers aren't settled. States at a charge of +4, +3 and +1 aren't counted, since the whole cell rearranged. If they are counted, then by r²SCAN's own states, at +4, +3, +2, +1 and 0, (+4/+3) lies 0.04 eV above the valence-band top, and (+3/+1) lies 1.72 eV above the valence-band top. The formation energy in mid-gap is then 2.96 eV, under the conditions of growth that favour the defect most."], "on_the_method": {"known_error": "This sort of defect wasn't checked systematically, but donors' levels deeper than 0.1 eV were 0.4 eV from measured ones on average, and anion vacancies' 0.6 eV; formation energies were 0.5 eV off for Schottky and Frenkel pairs, nearly all in halides, and a like calculation of neutral oxygen vacancies was 0.8 eV off."}}, "run_times": {"this_property": ["Our DFT code, r²SCAN single point, 2 runs (18 atoms): 11 s (45 k-points) and 33 s (144 k-points) on 4 vCPUs (Intel Xeon).", "Our DFT code, HSE06 single point with band energies (18 atoms, 18 k-points, bands at 1 k-point): 44 s on 16 vCPUs (AMD EPYC).", "Our DFT code, r²SCAN single point with band energies (18 atoms, 81 k-points, bands at 4 k-points): 22 s on 4 vCPUs (Intel Xeon Platinum 8488C).", "Our DFT code, r²SCAN DFPT Γ-point phonons, permittivity and Born charges with their ground state (18 atoms, 45 k-points, further k-points of its own for the field's response): 25 s on 16 vCPUs (AMD EPYC).", "pydefect, finite-size charge corrections, 24 runs: 2 to 4 s each on 4 vCPUs (AMD EPYC), summing to 63 s.", "Its runs, timed or not, include those on the perfect crystal, and any on an element, but not those behind its hull of competing phases."]}}